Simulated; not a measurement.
{"formula": "CsInO2", "space_group": "Pna2_1", "property": "spin–orbit splittings at the band edges", "method": {"name": "r²SCAN with spin–orbit coupling", "program": "dft", "known_error": "In our tests on 11 semiconductors with no atom heavier than tellurium, r²SCAN's split-off energies were typically 5% under the measured ones (in Carrier and Wei, arXiv:cond-mat/0403409), while its gaps are usually too narrow, and its spin splittings have had only one test against measurement (Sakano et al., arXiv:1205.3005)."}, "notes": ["The bands, and so the gap, were made self-consistent with spin–orbit coupling, with no atom moved.", "Coordinates of k are in the reciprocal axes of the conventional cell.", "The remaining notes are on the crystal's structure and ground state.", "Another structure of this formula, one from OQMD in space group I-42d, lies 7 meV per atom below the crystal.", "The gap in r²SCAN is typically 20 to 30% too narrow, by our tests."], "values": {"r²SCAN_gap_without_the_coupling_eV": 2.54, "r²SCAN_gap_with_the_coupling_eV": 2.53, "valence_top_at": "near k = (0.08, 0, 0.17)", "conduction_bottom_at": "Γ", "valence_spin_splitting_meV": 7, "conduction_spin_splitting_meV": 0, "conduction_spin_splitting_coefficient_α_eV_Å": "under 0.05"}, "structure": {"cell": {"a": 6.175, "b": 9.049, "c": 6.13}, "sites": [["Cs", "4a", 0.0155, 0.1237, 0], ["In", "4a", 0.0323, 0.6247, 0.014], ["O", "4a", 0.0144, 0.5663, 0.3393], ["O", "4a", 0.1544, 0.1927, 0.454]], "relaxed_in": "r²SCAN", "starting_structure": "a calculated one from the Alexandria database"}, "ground_state": {"method": "r²SCAN", "program": "dft", "energy_above_hull_meV_per_atom": 9, "magnetic_order": "none"}, "notes_on_the_results": {"notes": ["Without the coupling, neither edge is a threefold level that lies clear of the other bands, so no split-off energy is given.", "Spins at the valence edge: the band's two branches lie 6.9 meV apart. The edge lies 0.191 Å⁻¹ from Γ, where time reversal makes them meet, and 5.3 meV higher than the band there. Near Γ they part by 2αk, with α of 0.08 eV Å along [1 0 0] and next to nothing across it. But the edge lies in a direction in which they part far less, so it has been moved by something else, and no linear coefficient describes it.", "Spins at the conduction edge: the band's two branches lie within 1 meV of each other. Near Γ they have no splitting that is linear in k, or one with a coefficient under 0.05 eV Å."]}, "run_times": {"this_property": ["r²SCAN+SOC single point with band energies (16 atoms, 36 k-points, with a search for the band edges over many further k-points): 1.8 min on 16 vCPUs (Intel Xeon)."]}}